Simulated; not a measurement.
{"formula": "NaNH2", "space_group": "Fddd", "property": "Bader charges", "method": {"name": "r²SCAN, with Bader's analysis of the density", "program": "our DFT code", "known_error": "In our tests on over 100 crystals, our DFT code's and VASP's mean charges of an element differed by 0.01 e in the median, and by about 0.3 e at most, in perchlorates, where our DFT code's match a calculation with all the electrons."}, "notes": ["A Bader charge is not an oxidation state: in a salt it's usually smaller, and in an alloy it also counts how the atoms share the space.", "Our own script averages the atoms' charges, and gives any maximum of the density on a bond between two like atoms of a non-metal or metalloid to those atoms.", "The remaining notes are on the crystal's structure and ground state.", "The gap in r²SCAN is typically 20 to 30% too narrow, by our tests."], "values": {"mean_charges_e": {"Na": 0.85, "N": -1.42, "H": 0.28}, "mean_basin_volumes_Å3": {"Na": 9.8, "N": 23.3, "H": 5.9}}, "structure": {"origin_choice": 2, "cell": {"a": 7.843, "b": 9.01, "c": 10.192}, "sites": [["Na", "16g", 0.125, 0.125, 0.272], ["N", "16e", 0.366, 0.125, 0.125], ["H", "32h", 0.051, 0.3399, 0.804]], "relaxed_in": "r²SCAN", "starting_structure": "a measured one, of the deuterated compound, from the Crystallography Open Database"}, "ground_state": {"method": "r²SCAN", "program": "our DFT code", "energy_above_hull_meV_per_atom": 0, "magnetic_order": "none"}, "run_times": {"this_property": ["Our DFT code, r²SCAN single point with Bader charges (16 atoms, 200 k-points): 10 s on 4 vCPUs (AMD EPYC)."]}}